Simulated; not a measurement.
{"formula": "DyVO4", "space_group": "I4_1/amd", "property": "the thermal expansion, the Grüneisen parameter, and the volume and bulk modulus when warm", "method": {"name": "quasi-harmonic phonons, starting from the crystal as relaxed in r²SCAN", "program": "The DFT code; the learned potential PET-OMat; the learned potential PET-MAD", "settings": {"functional": "r2SCAN", "axes": false}, "run_in": "r²SCAN", "by_quantity": ["bulk modulus: r²SCAN, Reuss's bound at 300 K", "Grüneisen parameter: r²SCAN, quasi-harmonic to first order, at 300 K", "heat capacity: r²SCAN, quasi-harmonic to first order, at constant pressure, with the electrons' part, if any, at 300 K", "linear thermal expansion: r²SCAN, quasi-harmonic to first order, at 300 K; a mean over directions", "mean linear thermal expansion: r²SCAN, quasi-harmonic to first order; a mean over directions"], "in_general": "Phonons at a few wavevectors are calculated with the crystal pulled and pushed, after relaxing it in the chosen functional. Grüneisen's relation gives the expansion, at the volume of 0 K. Further anharmonicity and magnetic disorder are left out. For 50 simple crystals at 300 K, PBEsol and r²SCAN were typically 5–10% off measurement, and one time in ten a quarter off (Adachi, 2009; Corruccini and Gniewek, 1961; others). The DFT code gives the forces and stresses. Our own scripts take the compliance and the phonons by finite differences, and sum over the modes. Learned potentials, on structures that they relaxed, usually guide the choice of wavevectors and swelling.", "caveats": ["This first-order formula was chosen here over the full quasi-harmonic one because it matched measured expansions better, and this crystal may have been among those compared.", "Our PAW files hold the 4f electrons of Dy in the core, as those of a trivalent ion, so its 4f moments and levels are left out unless a method treats that shell by name."]}, "caution": "Some of these results are doubtful; see the notes after them.", "values": {"mean_linear_thermal_expansion_at_300_K_by_r²SCAN_in_10⁻⁶/K": 3.4, "mean_linear_thermal_expansion_from_300_to_1000_K_by_r²SCAN_in_10⁻⁶/K": 4.4, "mean_Grüneisen_parameter_at_300_K_by_r²SCAN": 0.62, "thermal_pressure_coefficient_at_300_K_by_r²SCAN_in_MPa/K": 1.42, "Reuss_bulk_modulus_at_300_K_by_r²SCAN_in_GPa": "139.0 (and 143.5 at 0 K without vibrations)", "heat_capacity_at_constant_pressure_at_300_K_by_r²SCAN_in_J/(K·mol_of_atoms)": 18.6, "volume_at_300_K_with_vibrations_by_r²SCAN_in_Å³_per_atom": "13.33 (and 13.25 without them)", "mean_linear_thermal_expansion_at_300_K_in_the_full_quasi-harmonic_approximation_by_r²SCAN_in_10⁻⁶/K": 3.5, "share_of_the_positive_part_of_the_expansion_at_300_K_that_modes_with_a_negative_Grüneisen_parameter_cancel_by_r²SCAN_in_%": 29}, "structure": {"origin_choice": 2, "cell": {"a": 7.121, "c": 6.269}, "sites": [["Dy", "4a", 0, 0.75, 0.125], ["V", "4b", 0, 0.25, 0.375], ["O", "16h", 0, 0.066, 0.2007]], "relaxed_in": "r²SCAN", "starting_structure": "a measured one from the Crystallography Open Database"}, "notes_on_the_results": {"notes": ["Thermal expansion, quasi-harmonic to first order, in the DFT code with r²SCAN. The phonons are frozen waves at 3 special wavevectors, in supercells of up to 48 atoms, with the crystal pulled and pushed by up to 0.8%. As a check, a set that samples the zone more coarsely (one special wavevector, in a supercell of 24 atoms) gives a mean coefficient of 3.5 × 10⁻⁶/K and a mean Grüneisen parameter of 0.64. Both sets were chosen from the lattice alone, since none of the learned potentials could guide the choice.", "At 300 K the mean linear coefficient is 3.4 × 10⁻⁶/K. The mean coefficient is 1.2 at 100 K, 2.6 at 200 K, 3.9 at 400 K, 4.2 at 500 K, 4.5 at 700 K, 4.8 at 1000 K and 4.8 at 1300 K, and averages 4.4 from 300 to 1000 K. The modes and the stiffness are kept as at 0 K, so a real crystal's coefficient usually rises further when hot.", "At 300 K the coefficient is the mean Grüneisen parameter, 0.62, times the heat capacity, 2.31 J/(K cm³), over three times the bulk modulus, 140.1 GPa by Reuss's bound, all at the volume that zero-point motion gives at 0 K. The first two multiply to the thermal pressure coefficient, by which the pressure rises at fixed volume: 1.42 MPa/K. The full quasi-harmonic approximation, which lets the crystal soften as it swells and here, as a simplification, takes each frequency as a straight line in the strain, gives 3.5 × 10⁻⁶/K, and in insulators tends to overshoot.", "The lowest third of the modes, at 137 cm⁻¹ on average and with 45% of their kinetic energy on Dy, have a Grüneisen parameter of 0.24, and add 0.6 × 10⁻⁶/K to the mean coefficient. For the middle third (291 cm⁻¹, 80% on O) those are 0.93 and 1.9, and for the highest (724 cm⁻¹, 80% on O) 0.85 and 0.9. In the coarser set of wavevectors the parameters differ from these by up to 0.13, and the frequencies by up to 2%.", "Modes with a negative Grüneisen parameter, which stiffen as the crystal swells, take 1.4 × 10⁻⁶/K from the mean coefficient, which is 29% of what the rest adds. In the coarser set that share is 30%. They lie at 128 cm⁻¹ on average, with 74% of their kinetic energy on O.", "Zero-point motion changes the static crystal's volume by +0.49%, and warming to 300 K by a further +0.16%, which makes 13.33 Å³ per atom. That takes the bulk modulus from the static crystal's 143.5 GPa to 139.0. The heat capacity at 300 K is 18.6 J/(K·mol of atoms) at constant volume, and 18.6 at constant pressure.", "The calculated modes' frequencies follow, in cm⁻¹ at the volume of 0 K, with each one's Grüneisen parameter under an even pressure in brackets. At q = (1/2, 0, 0), which stands for 50.0% of the zone: 38 (−3.02), 63 (0.22), 108 (1.10), 117 (1.22), 128 (2.39), 128 (2.68), 138 (−3.50), 164 (−0.05), 168 (0.34), 179 (−0.28), 183 (−0.23), 203 (0.33), 211 (1.84), 236 (1.56), 250 (2.81), 255 (2.23), 257 (1.61), 273 (1.80), 279 (−0.46), 307 (−0.14), 326 (−0.09), 337 (0.21), 343 (0.12), 387 (0.27), 409 (0.66), 442 (0.68), 465 (0.80), 490 (0.77), 789 (0.99), 815 (0.98), 837 (0.96), 852 (0.89), 875 (0.94), 898 (0.95), 905 (0.92), 927 (0.94). At q = (0, 0, 1/2), which stands for 25.0% of the zone: 2 × 69 (0.05), 2 × 93 (0.43), 116 (−5.76), 2 × 143 (−0.75), 144 (1.56), 161 (1.19), 2 × 190 (2.76), 203 (−1.13), 223 (1.25), 2 × 249 (3.11), 263 (0.84), 278 (−0.62), 2 × 297 (1.18), 2 × 322 (0.02), 325 (−0.16), 2 × 347 (0.04), 387 (0.73), 422 (0.85), 459 (0.82), 527 (0.73), 2 × 803 (0.95), 807 (1.09), 2 × 841 (0.91), 899 (0.92), 905 (0.93), 972 (0.85). At q = (1/2, 1/2, 1/2), which stands for 25.0% of the zone: 2 × 113 (1.18), 2 × 117 (2.44), 2 × 140 (−1.41), 2 × 142 (0.76), 2 × 169 (0.59), 2 × 193 (0.63), 2 × 244 (1.01), 2 × 257 (2.10), 2 × 266 (1.67), 2 × 304 (−0.02), 2 × 335 (−0.16), 2 × 367 (0.02), 2 × 409 (0.83), 2 × 477 (0.83), 2 × 795 (1.03), 2 × 819 (1.01), 2 × 898 (0.91), 2 × 926 (0.88). Here q is in the reciprocal axes of the conventional cell.", "In DFT the crystal is stable at the wavevectors that were calculated, at the volume that it has at rest. But in the learned potential PET-OMat, which relaxes the structure in place of DFT, the crystal has an imaginary mode of 36i cm⁻¹ at rest or under a slight strain. None of the distortions that DFT tried, frozen in with nothing relaxed, lowers its energy noticeably. If it has a very soft mode after all, DFT's wavevectors miss what that adds. Left out are defects, melting and other changes of phase, and any anharmonicity beyond the modes' shift with strain."], "on_the_method": {"caveats": ["In DFT the crystal is stable at the wavevectors that were calculated, at the volume that it has at rest. But in the learned potential PET-OMat, which relaxes the structure in place of DFT, the crystal has an imaginary mode of 36i cm⁻¹ at rest or under a slight strain."]}}, "run_times": {"this_calculation": ["The learned potential PET-OMat, relaxation, and quasi-harmonic phonons in supercells (12-atom unit cell): 36 s on 4 vCPUs (Intel Xeon).", "The learned potential PET-OMat, search for soft phonons and shears in small supercells, with nothing relaxed (12-atom unit cell, 4 irreducible q-points): 17 s on 4 vCPUs (Intel Xeon).", "The learned potential PET-MAD, search for soft phonons and shears in small supercells, with nothing relaxed (12-atom unit cell, 4 irreducible q-points): 21 s on 4 vCPUs (Intel Xeon).", "r²SCAN single point, 17 runs: from 6 s (12 atoms, 144 k-points) to 23 s (24 atoms, 128 k-points) on 4 vCPUs, summing to 3.0 min.", "r²SCAN single point, 48 runs: from 8 s (24 atoms, 128 k-points) to 1.8 min (48 atoms, 32 k-points) on 16 vCPUs, summing to 30 min.", "Together these used 8.3 vCPU-hours."]}}